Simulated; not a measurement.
{"formula": "ZnS", "space_group": "P3m1", "property": "surface energy and band edges", "of": {"face": "(1 1 -2 2)", "terminations": ["S, with Zn at 0.12 Å beneath it as cut", "Zn, with S at 0.12 Å beneath it as cut"], "pattern": "1 of 2 that end so"}, "method": {"name": "r²SCAN on a slab", "program": "dft"}, "notes": ["The cut breaks 10.8 Zn–S (2.33 to 2.34 Å) bonds per nm², for the two new faces together.", "The slab's two sides differ, so its energy and stress are their means, and any pair of numbers is in the order of the terminations.", "The slab is bare and stoichiometric. A learned potential (PET-OMat) chose its cut.", "The remaining notes are on the crystal's structure and ground state.", "The gap in r²SCAN is typically 20 to 30% too narrow, by our tests."], "caution": "Some of these results are doubtful; see the notes after them.", "values": {"mean_surface_energy_J_per_m2": null, "ionisation_energy_eV": null, "electron_affinity_eV": null}, "structure": {"cell": {"a": 3.81, "c": 24.91}, "sites": [["Zn", "1a", 0, 0, 0], ["Zn", "1a", 0, 0, 0.2504], ["Zn", "1a", 0, 0, 0.6253], ["Zn", "1b", "1/3", "2/3", 0.1251], ["Zn", "1b", "1/3", "2/3", 0.3755], ["Zn", "1b", "1/3", "2/3", 0.7502], ["Zn", "1c", "2/3", "1/3", 0.5004], ["Zn", "1c", "2/3", "1/3", 0.8751], ["S", "1a", 0, 0, 0.0937], ["S", "1a", 0, 0, 0.3442], ["S", "1a", 0, 0, 0.719], ["S", "1b", "1/3", "2/3", 0.2189], ["S", "1b", "1/3", "2/3", 0.4691], ["S", "1b", "1/3", "2/3", 0.8439], ["S", "1c", "2/3", "1/3", 0.594], ["S", "1c", "2/3", "1/3", 0.9688]], "relaxed_in": "r²SCAN", "starting_structure": "a calculated one from the Materials Project", "slab": {"atoms": 144, "thickness_A": 16.9, "surface_cell": {"a": 6.6, "b": 25.2, "gamma": 90.0}}}, "ground_state": {"method": "r²SCAN", "program": "dft", "energy_above_hull_meV_per_atom": 0, "magnetic_order": "none"}, "notes_on_the_results": {"notes": ["As cut, the slab has an electric field inside, from a polar cut or from charge that passes between its sides, and it wasn't relaxed. Another termination of this face needn't have one. Such a field tilts a slab's levels, and makes its energy depend on its thickness. So its figures are unreliable, and none is given as a value."], "on_the_method": {"known_error": "None applies, since it gives no value."}}, "run_times": {"this_property": ["The learned potential PET-OMat, first guess at the structure, which DFT may not use (16 atoms): 17 s on 4 vCPUs (AMD EPYC).", "The learned potential PET-OMat, screening and relaxations of candidate slabs, 5 runs (at most 128 atoms): from 46 s (1 face) to 11 min (15 faces) on 16 vCPUs, summing to 16 min.", "r²SCAN relaxation in a fixed cell, 5 runs (cell with vacuum): from 49 s (96 atoms, 3 k-points, 3 steps) to 6.7 min (144 atoms, 10 k-points, 5 steps) on 16 vCPUs (AMD EPYC), summing to 15 min.", "r²SCAN single point, 24 runs: from 31 s (96 atoms, 2 k-points, cell with vacuum) to 29 min (144 atoms, 27 k-points, cell with vacuum) on 16 vCPUs (AMD EPYC), summing to 2.8 h.", "r²SCAN single point, 5 runs (16 atoms): from 25 s (48 k-points) to 40 s (78 k-points) on 4 vCPUs (AMD EPYC), summing to 2.5 min.", "r²SCAN single point with band energies, 2 runs (144 atoms, cell with vacuum): 5.4 min (4 k-points, bands at 11 k-points) and 20 min (30 k-points, bands at 14 k-points) on 16 vCPUs (AMD EPYC).", "r²SCAN single point with band energies (16 atoms, 36 k-points, bands at 1 k-point): 11 s on 4 vCPUs (AMD EPYC).", "HSE06 single point (16 atoms, 36 k-points): 24 s on 16 vCPUs (AMD EPYC).", "HSE06 single point, 2 runs (96 atoms, cell with vacuum): 39 min (2 k-points) and 75 min (6 k-points) on 32 vCPUs.", "Together these used 121 vCPU-hours.", "These runs were for 8 cuts of its faces together."]}}